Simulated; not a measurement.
{"formula": "HfTi2P", "space_group": "Cmcm", "property": "orbital make-up of the electronic states", "method": {"name": "r²SCAN, with Löwdin's projections of the states", "program": "our DFT code", "known_error": "In our tests on 61 crystals, our DFT code and VASP agreed within 0.05 eV on a centre and 1 point on a share nine times in ten, but another choice of orbitals often changes a share by 10 to 60% of itself, and typically moves a centre by 0.1 eV, or by 0.3 for an early metal's d and 0.7 for a metal's p."}, "notes": ["Our DFT code projects the states on free atoms' orbitals, made orthogonal by Löwdin's method, and our own script averages over energy, so counts and shares are approximate.", "A shell's centre is the mean energy of the middle 80% of its filled states, over all its element's atoms, and its marks are the means around their 10% and 90% points. Its count includes its share of the bonds, so a formally empty shell has one too.", "Energies are from the Fermi level, and states are counted down to −17 eV. A shell may have gaps between its marks, so its centre is a mean and needn't be a level. Weight in a distant band can pull a mark far out, and the centre too.", "Densities of states are of both spins, and are converged to about 5%, except beside narrow peaks and in dips. Those at the Fermi level are averaged over about 0.1 eV, so beside a steep edge they take in its tail.", "The rest of the states lies in shells that aren't named, such as most elements' outer s, or in no orbital, as between the atoms. Most metals' empty p shells aren't projected on, so their neighbours' counts and shares take in part of that weight.", "These states are calculated without spin–orbit coupling, which would split Hf 5d."], "structure": {"cell": {"a": 3.476, "b": 9.809, "c": 7.763}, "sites": [["Hf", "4c", 0, 0.0558, 0.25], ["Ti", "8f", 0, 0.3586, 0.0439], ["P", "4c", 0, 0.7683, 0.25]], "relaxed_in": "r²SCAN", "starting_structure": "a calculated one from the Open Quantum Materials Database"}, "values": {"filled_shells": {"Hf 5d": {"electrons_per_atom": 3.2, "centre_eV": -1.74, "lower_mark_eV": -5.7, "upper_mark_eV": -0.4}, "Ti 3d": {"electrons_per_atom": 2.9, "centre_eV": -1.43, "lower_mark_eV": -4.6, "upper_mark_eV": -0.3}, "P 3p": {"electrons_per_atom": 3.8, "centre_eV": -4.33, "lower_mark_eV": -5.7, "upper_mark_eV": -2.2}}, "states_at_the_fermi_level_per_eV_per_atom": 0.71, "mean_states_per_eV_per_atom_in_ranges_from_the_fermi_level": {"−1.5 to 0 eV": 1.11, "−0.3 to 0 eV": 0.89, "0 to 0.3 eV": 0.56, "0 to 1.5 eV": 0.76}, "shares_at_the_fermi_level_percent": {"Ti 3d": 70, "Hf 5d": 20, "P 3p": 2, "the rest": 8}, "states_at_the_fermi_level_per_eV_per_atom_of_its_element": {"Hf 5d": 0.58, "Ti 3d": 1.0, "P 3p": 0.045}}, "ground_state": {"method": "r²SCAN", "program": "our DFT code", "energy_above_hull_meV_per_atom": 0, "magnetic_order": "none"}, "notes_on_the_results": {"notes": ["Within 1.5 eV of the Fermi level the density of states, per eV and atom and averaged over about 0.1 eV, is highest (1.41) at −0.90 eV. It stays above half of that from −1.53 to +0.03 eV, which reaches beyond those 1.5 eV. Within 1.5 eV of the Fermi level it is lowest (0.48) at +0.30 eV."]}, "run_times": {"this_property": ["Our DFT code, r²SCAN single point with density of states (8 atoms, 605 k-points, 3,600-point k-mesh for the density of states): 28 s on 16 vCPUs (AMD EPYC)."]}}